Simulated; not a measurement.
{"reaction": "MoCl2(NH2)3 → MoCl2(NH2)2 + NH2", "what": "Loss of NH2 from triamidodichloromolybdenum as a radical, in the gas", "ligands": {"NH2": "amido"}, "about": "Each species is calculated as one uncharged molecule in vacuum, in its lowest form found, whatever its form in a real solid, liquid or vapour. Molecules are chosen to fill series, and some have never been made.", "series": ["Loss of X from MoCl2X3 as a radical, in the gas", "Loss of NH2 from Mo(NH2)ₙCl₅₋ₙ as a radical, in the gas"], "method": {"program": "The DFT code, in Gaussian basis sets, with all electrons and scalar relativity (X2C).", "structures": "Shapes, conformers and spins were searched with the learned potential OrbMol-v2. The lowest few of each spin were then relaxed in PBE0-D3(BJ), which also gave the harmonic vibrations. That used x2c-TZVPPall on C and H, and the energies' basis on other atoms.", "energies": "Single points on those structures, each with a search for lower electronic states, in x2c-TZVPPall (quadruple zeta from K on) with added diffuse functions, and with no counterpoise correction. Open shells are unrestricted, and so is a singlet where that lowers it. Each species has the spin that is lowest in ωB97M-V, which is the main method. ωB97M(2) is a double hybrid. Its second-order term can fail badly for a partly filled d shell, above all in the first row.", "CCSD(T)": "On restricted Hartree–Fock orbitals, in x2c-TZVPPall, plus MP2's change on going to x2c-QZVPPall with added diffuse functions. Hf to Hg instead have cc-pwCVTZ-PP and cc-pwCVQZ-PP, with core potentials. The valence is correlated, with any shells just under it, and the rest is frozen. It isn't extrapolated to a complete basis.", "thermal_terms": "An ideal gas at 1 bar, of rigid rotors with PBE0-D3(BJ)'s unscaled harmonic vibrations. The entropy of modes under about 100 cm⁻¹ is damped by Grimme's formula. Only one conformer counts, so entropies and free energies of floppy molecules are rough. All the methods share these terms, and the spin–orbit shift.", "charges_and_bond_orders": "Intrinsic charges and spin populations come from the DFT code's own form of intrinsic atomic orbitals, and bond orders are Wiberg–Mayer indices in similar orbitals.", "spin_orbit_coupling": "Its shift is that of self-consistent two-component PBE0, in a triple-zeta basis with spin–orbit core potentials on heavy atoms. A light degenerate radical has its first-order lowering instead, and a free F, Cl or Br atom has its hydride's shift plus that lowering (an atom's from the DFT code's built-in PBE atom)."}, "check_against_measurements": "This reaction counts as unchecked, as the check had too few cases like it. On 30 measured transition metals' bond enthalpies (nearly all to F, Cl or methyl, and none of them to Zr or Hf), ωB97M-V is off by a mean of 18 kJ/mol (4.8%), and passes the marks that were set beforehand.", "check_of_the_search": "Of 139 random reactions that were searched again, with 2.5 times the effort and other random starts, 0 of 263 species and 2 of 32 saddles came out over 4 kJ/mol lower. The largest fall in a barrier was 41 kJ/mol (13%). The reaction enthalpies moved by a mean of 0.1 kJ/mol (0.04%). That leaves out 1 whose repeat hadn't ended.", "products_less_reactants": {"enthalpy_at_298_K_kJ_per_mol": {"ωB97M-V": 259.7, "PBE0-D3(BJ)": 261.3, "r²SCAN-D4": 269.8, "ωB97M(2)": 279.2, "CCSD(T)": 274.3}, "agreement": "The 5 values agree on its sign. They span 20 kJ/mol, or 8% of ωB97M-V's.", "its_parts_kJ_per_mol": {"ωB97M-V electronic energy": 276.4, "spin–orbit shift": -0.1, "PBE0-D3(BJ) zero-point energy": -23.6, "heating to 298 K": 7.1}, "PBE0-D3(BJ)_entropy_at_298_K_J_per_mol_K": 189, "ωB97M-V_Gibbs_energy_at_1_bar_kJ_per_mol": {"298 K": 203, "500 K": 166, "700 K": 129}, "D3(BJ)_dispersion's_part_of_PBE0's_value_kJ_per_mol": 10.1}, "the_broken_bond_in_PBE0-D3(BJ)": {"ligand": "NH2", "distances_Å": {"Mo–N": 1.928}, "bond_order": 1.05, "relaxed_force_constant_N_per_m": 345, "ligand's_intrinsic_charge_e": -0.23, "ligand's_Bader_charge_e": -0.39, "electronic_energy_to_part_the_unrelaxed_fragments_kJ_per_mol": 339, "their_relaxation_afterwards_kJ_per_mol": {"the rest": -55, "the ligand": -6}}, "ceilings_on_the_rate": {"method": "A rough ceiling, as no path was searched: the equilibrium constant, times the rate at which the two products would rejoin if every collision of hard spheres 5 Å across did so, and at most kT/h. A barrier to rejoining, a change of spin or the need to line up makes the real rate lower, perhaps by powers of ten. It's the forward rate alone, in the high-pressure limit, so a small molecule at a reactor's pressure can be far slower, and a surface far faster. The rates aren't checked against measurements, and an error of 10 kJ/mol changes one 8-fold at 300 °C. The methods share their entropies, whose error can be tenfold too, and isn't in the spread.", "200 °C": {"log10_of_the_rate_per_s": {"ωB97M-V": -8.8, "PBE0-D3(BJ)": -9.0, "r²SCAN-D4": -10.0, "ωB97M(2)": -11.0, "CCSD(T)": -10.5}, "spread_across_methods_in_powers_of_ten": 2.2, "in_ωB97M-V": {"set_by": "the products' parting", "ΔH_kJ_per_mol": 260, "log10_of_the_prefactor_of_exp(−ΔH/RT)_per_s": 19.8}}, "300 °C": {"log10_of_the_rate_per_s": {"ωB97M-V": -3.9, "PBE0-D3(BJ)": -4.0, "r²SCAN-D4": -4.8, "ωB97M(2)": -5.7, "CCSD(T)": -5.2}, "spread_across_methods_in_powers_of_ten": 1.8, "in_ωB97M-V": {"set_by": "the products' parting", "ΔH_kJ_per_mol": 259, "log10_of_the_prefactor_of_exp(−ΔH/RT)_per_s": 19.7}}, "400 °C": {"log10_of_the_rate_per_s": {"ωB97M-V": -0.4, "PBE0-D3(BJ)": -0.6, "r²SCAN-D4": -1.2, "ωB97M(2)": -2.0, "CCSD(T)": -1.6}, "spread_across_methods_in_powers_of_ten": 1.5, "in_ωB97M-V": {"set_by": "the products' parting", "ΔH_kJ_per_mol": 258, "log10_of_the_prefactor_of_exp(−ΔH/RT)_per_s": 19.6}}}, "species": [{"species": "MoCl2(NH2)3", "name": "triamidodichloromolybdenum", "formula": "H6Cl2MoN3", "spin": "doublet", "⟨S²⟩_in_ωB97M-V": 0.758, "starts_relaxed": {"by the learned potential": 32, "by DFT, until clearly higher": 3}, "in_PBE0-D3(BJ)": {"bonds_to_the_centre": [{"ligand": "Cl", "count": 2, "distances_Å": {"Mo–Cl": 2.335}, "bond_order": 0.73, "relaxed_force_constant_N_per_m": 178, "ligand's_intrinsic_charge_e": -0.44}, {"ligand": "NH2", "count": 2, "distances_Å": {"Mo–N": 1.927}, "bond_order": 1.05, "relaxed_force_constant_N_per_m": 345, "ligand's_intrinsic_charge_e": -0.23}, {"ligand": "NH2", "count": 1, "distances_Å": {"Mo–N": 1.885}, "bond_order": 1.22, "relaxed_force_constant_N_per_m": 414, "ligand's_intrinsic_charge_e": -0.11}], "angles_degrees": {"Cl–Mo–Cl": [155], "Cl–Mo–N": [85, 102], "N–Mo–N": [113, 135]}, "centre's_charge_e": {"intrinsic": 1.44, "Bader": 2.25}, "centre's_intrinsic_spin_population": 1.0, "dipole_moment_D": 1.87, "highest_filled_level_eV": -6.73, "orbital_gap_eV": 3.83, "zero_point_energy_kJ_per_mol": 213.7, "entropy_at_298_K_J_per_mol_K": 397, "strongest_harmonic_infrared_bands_[cm⁻¹,km/mol]": [[358, 114], [538, 176], [571, 140], [753, 140], [3565, 133]], "atoms_Å": "Mo 0.000 0.000 0.000; Cl 0.252 -1.159 -2.011; Cl -0.652 1.787 1.354; N 1.290 1.231 -0.732; H 1.327 2.193 -0.424; H 1.661 1.108 -1.663; N 0.759 -1.190 1.248; H 1.736 -1.184 1.505; H 0.234 -1.905 1.732; N -1.889 -0.292 -0.252; H -2.573 0.323 0.165; H -2.240 -0.762 -1.075"}}, {"species": "MoCl2(NH2)2", "name": "diamidodichloromolybdenum", "formula": "H4Cl2MoN2", "spin": "triplet", "⟨S²⟩_in_ωB97M-V": 2.01, "spins_tried": ["singlet", "triplet"], "electronic_energies_of_other_low_spins_over_this_one_kJ_per_mol": {"broken-symmetry singlet (a mixture of spins, with ⟨S²⟩ = 0.15 in ωB97M-V)": {"ωB97M-V": 13.3, "PBE0-D3(BJ)": 20.8, "r²SCAN-D4": 26.0, "ωB97M(2)": 0.5}}, "starts_relaxed": {"by the learned potential": 66, "by DFT, until clearly higher": 5}, "in_PBE0-D3(BJ)": {"bonds_to_the_centre": [{"ligand": "Cl", "count": 2, "distances_Å": {"Mo–Cl": 2.283}, "bond_order": 0.92, "relaxed_force_constant_N_per_m": 222, "ligand's_intrinsic_charge_e": -0.38}, {"ligand": "NH2", "count": 2, "distances_Å": {"Mo–N": 1.91}, "bond_order": 1.09, "relaxed_force_constant_N_per_m": 383, "ligand's_intrinsic_charge_e": -0.24}], "angles_degrees": {"Cl–Mo–Cl": [115], "Cl–Mo–N": [94, 117], "N–Mo–N": [116]}, "centre's_charge_e": {"intrinsic": 1.28, "Bader": 1.96}, "centre's_intrinsic_spin_population": 1.85, "dipole_moment_D": 4.09, "highest_filled_level_eV": -6.34, "orbital_gap_eV": 3.91, "zero_point_energy_kJ_per_mol": 139.7, "entropy_at_298_K_J_per_mol_K": 392, "strongest_harmonic_infrared_bands_[cm⁻¹,km/mol]": [[431, 165], [508, 186], [700, 123], [1542, 69], [3542, 99]], "atoms_Å": "Mo 0.000 0.000 0.000; Cl -1.486 1.313 -1.130; Cl -0.393 -0.200 2.236; N -0.341 -1.544 -1.072; H 0.246 -2.366 -1.110; H -1.030 -1.545 -1.812; N 1.517 1.041 -0.514; H 1.433 1.880 -1.071; H 2.480 0.741 -0.438"}}, {"species": "NH2", "name": "aminyl radical", "formula": "H2N", "smiles": "[NH2]", "spin": "doublet", "⟨S²⟩_in_ωB97M-V": 0.753}], "run_times": ["search over shapes, conformers and spins, with the learned potential OrbMol-v2, 3 runs (3 to 12 atoms): 13 to 134 s each on 4 vCPUs (AMD EPYC, Intel Xeon).", "PBE0-D3(BJ) relaxations and vibrations, in the DFT code (12 atoms): 371 s on 8 vCPUs (AMD EPYC).", "single points in four functionals, with PBE0's charges and bond orders, in the DFT code (12 atoms): 77 s on 8 vCPUs (AMD EPYC).", "PBE0-D3(BJ) relaxations and vibrations, in the DFT code, 2 runs (3 to 9 atoms): 11 to 1,555 s each on 4 vCPUs (AMD EPYC).", "single points in four functionals, with PBE0's charges and bond orders, in the DFT code, 3 runs (3 to 9 atoms): 13 to 184 s each on 4 vCPUs (AMD EPYC).", "PBE0 single points without and with spin–orbit coupling, in the DFT code, 3 runs (3 to 12 atoms): 6 to 85 s each on 4 vCPUs (AMD EPYC).", "CCSD(T) in a triple-zeta basis, and MP2 in a quadruple-zeta one, in the DFT code, 2 runs (9 to 12 atoms): 322 to 695 s each on 16 vCPUs (AMD EPYC).", "CCSD(T) in a triple-zeta basis, and MP2 in a quadruple-zeta one, in the DFT code (3 atoms): 6 s on 4 vCPUs (AMD EPYC).", "PBE0-D3(BJ) single points of the two unrelaxed fragments, in the DFT code (9 atoms): 14 s on 4 vCPUs (AMD EPYC)."]}